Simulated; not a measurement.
{"formula": "Hf2FeRh", "space_group": "P4/mmm", "property": "relaxed structure and formation energy", "method": {"name": "r²SCAN", "program": "dft", "known_error": "On magnetic metals in our tests, it missed measured formation enthalpies by 0.08 eV per atom and volumes by 2% on average. Its competing phases and elements may have used any of our builds. Put on one zero, their energies agreed within 0.13 meV per atom in nine of ten, but about one magnetic run in fifty ended in another state."}, "notes": ["A learned potential took the relaxation's first steps, and DFT finished it. No distortion of lower symmetry was looked for, except any that an order of spins or orbitals brings, so the crystal may be unstable against one.", "The values with spin–orbit coupling rest on a further run, with no atom moved and the spins started along c. All the others leave it out.", "The hull is built from a list of measured and predicted phases of these elements, in the same method. Most of those were relaxed by a learned potential and then loosely by DFT, which in a few left the potential's cell as it was.", "In our tests the cohesive energies of 22 transition metals missed by 0.4 eV per atom on average, and a compound carries its elements' errors in proportion.", "The states at the Fermi level are averaged over about 0.1 eV.", "The formation energy is relative to hcp Hf, ferromagnetic bcc Fe and fcc Rh.", "r²SCAN puts the magnetic metals Cr, Fe and Co too low in energy beside many of their compounds, so one that has been made can seem unstable, most of all where that element is among its competing phases. In our tests, the formation energies of CoSb, Co₂P, Zr₂Co, HfCo₂, FeGe, FeSi and Cr₃Si lay about 0.1 to 0.2 eV per atom above measured ones, but those of Pt's alloys with Cr or Fe (CrPt₃, FePt, FePt₃ and Fe₃Pt) lay about as far below.", "r²SCAN can give a metal moments that are too large, or that the real one lacks, and can choose the wrong order."], "values": {"formation_energy_eV_per_atom": -0.532, "energy_above_hull_meV_per_atom": 40, "cohesive_energy_eV_per_atom": 6.24, "band_gap_eV": 0.0, "states_at_fermi_level_per_eV_per_atom": 0.52, "unenhanced_sommerfeld_coefficient_mJ_per_K2_per_mol_of_atoms": 1.21, "density_g_per_cm3": 12.94, "volume_Å3_per_atom": 16.54, "magnetic_order": "antiferromagnetic", "kind_of_order_is_decided_in_this_method": true, "net_moment_μB_per_formula_unit": 0.0, "formation_energy_with_spin_orbit_eV_per_atom": -0.542, "band_gap_with_spin_orbit_eV": 0.0, "states_at_fermi_level_with_spin_orbit_per_eV_per_atom": 0.52, "dimensions_of_bonding": 3, "is_polar": false, "nearest_neighbours_Å": {"Hf–Fe": 2.78, "Hf–Rh": 2.78}, "neighbours": {"Hf": "4 Fe at 2.78 Å, 4 Rh at 2.78 Å and 6 Hf (4 at 3.19 and 2 at 3.24 Å)", "Fe": "8 Hf at 2.78 Å, 4 Rh at 3.19 Å and 2 Fe at 3.24 Å", "Rh": "8 Hf at 2.78 Å, 4 Fe at 3.19 Å and 2 Rh at 3.24 Å"}, "lowest_mixture_of_other_formulas": [{"formula": "HfFe2", "space_group": "Fd-3m", "share_of_atoms": 0.375, "formation_energy_eV_per_atom": -0.256, "structure_is_from": "the Materials Project"}, {"formula": "Hf2Rh", "space_group": "Fd-3m", "share_of_atoms": 0.375, "formation_energy_eV_per_atom": -0.639, "structure_is_from": "the Materials Project"}, {"formula": "HfRh", "space_group": "Cmcm", "share_of_atoms": 0.25, "formation_energy_eV_per_atom": -0.946, "structure_is_by_analogy": true}], "energy_above_that_mixture_meV_per_atom": 40}, "structure": {"cell": {"a": 4.516, "c": 3.245}, "sites": [["Hf", "2e", 0, 0.5, 0.5], ["Fe", "1a", 0, 0, 0], ["Rh", "1c", 0.5, 0.5, 0]], "relaxed_in": "r²SCAN", "before_relaxation": {"source": "a calculated one from the Alexandria database", "space_group": "P4/mmm", "cell": {"a": 4.524, "c": 3.239}, "sites": [["Hf", "2e", 0, 0.5, 0.5], ["Fe", "1a", 0, 0, 0], ["Rh", "1c", 0.5, 0.5, 0]]}}, "notes_on_the_results": {"notes": ["Another structure of this formula, one from Alexandria in space group P4/mmm too but with its atoms arranged differently, lies 25 meV per atom below the crystal. That structure has a formation energy of −0.557 eV per atom and 16.5 Å³ per atom, and is listed with 4 atoms in its primitive cell. On its own mesh of k-points, that structure's gap is zero in r²SCAN."]}, "run_times": {"relaxation_and_ground_state": ["The learned potential PET-OMat, first guess at the structure, which DFT may not use (4 atoms): 9 s on 4 vCPUs (Intel Xeon).", "r²SCAN single point, 15 runs: from 6 s (4 atoms, 175 k-points, spin-polarised) to 51 s (16 atoms, 128 k-points, spin-polarised, light settings) on 4 vCPUs, summing to 5.8 min.", "r²SCAN single point, 2 runs (spin-polarised): 37 s (8 atoms, 640 k-points) and 48 s (16 atoms, 128 k-points, light settings) on 16 vCPUs (Intel Xeon).", "r²SCAN relaxation (4 atoms, 588 k-points, spin-polarised, 6 steps): 14 s on 4 vCPUs (AMD EPYC).", "r²SCAN relaxation, 4 runs (spin-polarised): from 15 s (4 atoms, 3,146 k-points, 5 steps) to 25 s (8 atoms, 648 k-points, 5 steps) on 16 vCPUs, summing to 82 s.", "r²SCAN single point (4 atoms, 432 k-points, spin-polarised, light settings): 21 s on 4 vCPUs (Intel Xeon).", "r²SCAN single point with band energies (8 atoms, 648 k-points, bands at 165 k-points, spin-polarised): 33 s on 16 vCPUs (Intel Xeon).", "r²SCAN single point with density of states (8 atoms, 225 k-points, 1,800-point k-mesh for the density of states, spin-polarised): 25 s on 16 vCPUs (Intel Xeon).", "r²SCAN+SOC single point with density of states (8 atoms, 225 k-points, 1,800-point k-mesh for the density of states): 53 s on 16 vCPUs (Intel Xeon).", "Together these used 1.7 vCPU-hours."]}}